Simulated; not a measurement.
{"formula": "Hf2TiS6", "space_group": "C2/m", "property": "one free layer's structure and bands, and the energy to peel it off the crystal", "method": {"name": "r²SCAN+rVV10, with HSE06 for the gap that is marked so", "program": "dft", "known_error": "In our tests its exfoliation energies lay within the wide scatter of measurements for three crystals and 35% under the one measurement for a fourth, the gaps of 11 monolayers were on average a fifth narrower than tunnelling spectra give on a substrate (which itself narrows them), and the ionisation energies of three dichalcogenides were within 0.15 eV of the usual values on a substrate, so that with the narrow gaps their affinities came out 0.4 to 0.6 eV too large, while wide-gap BN's ionisation energy was 1.5 eV too small. Those tests were all without HSE06."}, "notes": ["The layer's other figures leave out spin–orbit coupling.", "The shortest contact between the crystal's layers is S–S.", "The layer was relaxed with about 14 Å of vacuum between its images, keeping its symmetry, and wasn't tested for distortions or unstable vibrations. Its cell is converged to about 0.3% by its stress, with any steps made between relaxations in fixed cells.", "The space group and the ground state are the bulk crystal's, as are the sizes of the errors in the later notes, though their warnings about the method hold for the layer too."], "caution": "Some of these results are doubtful; see the notes after them.", "structure": {"free_layer": {"layer_group_in_its_standard_setting": "c2/m11", "cell": {"a": 3.564, "b": 9.418, "gamma": 100.91}, "columns": ["element", "x", "y", "height_Å"], "atoms": [["Hf", 0.6647, 0.3294, -0.023], ["Hf", 0.3353, 0.6706, 0.023], ["Ti", 0.0, 0.0, 0.0], ["S", 0.2228, 0.4456, -1.464], ["S", 0.893, 0.786, -1.416], ["S", 0.551, 0.102, -1.4], ["S", 0.449, 0.898, 1.4], ["S", 0.107, 0.214, 1.416], ["S", 0.7772, 0.5544, 1.464]], "relaxed_in": "r²SCAN+rVV10"}, "bulk_crystal": {"cell": {"a": 13.21, "b": 3.564, "c": 8.495, "beta": 105.65}, "sites": [["Hf", "4i", 0.3342, 0, 0.6719], ["Ti", "2a", 0, 0, 0], ["S", "4i", 0.0262, 0, 0.2949], ["S", "4i", 0.306, 0, 0.3623], ["S", "4i", 0.3689, 0, 0.9778]], "relaxed_in": "r²SCAN+rVV10", "starting_structure": "a calculated one from the Alexandria database"}}, "values": {"exfoliation_energy_meV_per_Å2": 18.8, "exfoliation_energy_meV_per_atom": 69, "layer_band_gap_eV": 0.88, "layer_gap_is_direct": true, "layer_valence_top_at": "Γ", "layer_conduction_bottom_at": "Γ", "layer_band_gap_hse06_eV": 1.46, "layer_band_gap_with_spin_orbit_eV": 0.82, "layer_ionisation_energy_eV": 6.51, "layer_electron_affinity_eV": 5.63, "layer_magnetic_order": "none", "layer_thickness_between_outermost_nuclei_Å": 2.93, "layer_strain_when_freed_percent": 0.0, "layer_spacing_in_the_crystal_Å": 5.84, "shortest_contact_between_layers_Å": 3.58}, "ground_state": {"method": "r²SCAN+rVV10", "program": "dft", "energy_above_hull_meV_per_atom": 14, "magnetic_order": "none"}, "notes_on_the_results": {"notes": ["Where the edges lie is less sure than the gap, since other valleys may come close.", "In HSE06, by the DFT code, at the same positions and without spin–orbit coupling, the layer's gap is 1.46 eV, direct or nearly so. The crystal's gap in HSE06 is 1.31 eV.", "In the DFT code's r²SCAN+rVV10, the layer's gap is 0.82 eV with spin–orbit coupling and 0.88 eV without.", "The remaining notes are on the crystal's structure and ground state.", "At its size, the gap in r²SCAN+rVV10 is typically 20 to 40% too narrow, by our tests, and can be under half the real one."]}, "run_times": {"this_property": ["r²SCAN+rVV10 single point, 8 runs (9 atoms, 252 k-points): 7 to 12 s each on 16 vCPUs (AMD EPYC), summing to 81 s.", "r²SCAN+rVV10 single point, 3 runs (9 atoms): from 14 s (20 k-points) to 17 s (36 k-points, cell with vacuum) on 4 vCPUs (AMD EPYC), summing to 48 s.", "r²SCAN+rVV10 relaxation in a fixed cell, 3 runs (9 atoms, 36 k-points, cell with vacuum, 4 steps): 9 to 12 s each on 16 vCPUs (AMD EPYC), summing to 33 s.", "r²SCAN+rVV10 single point with band energies, 4 runs (9 atoms, 36 k-points, cell with vacuum): from 12 s (bands at 41 k-points) to 17 s (bands at 98 k-points) on 16 vCPUs (AMD EPYC), summing to 57 s.", "HSE06 single point with band energies (9 atoms, 20 k-points, bands at 3 k-points): 36 s on 32 vCPUs (AMD EPYC).", "HSE06 single point with band energies (9 atoms, 96 k-points, bands at 8 k-points): 31 s on 16 vCPUs (AMD EPYC).", "r²SCAN+rVV10+SOC single point with band energies (9 atoms, 20 k-points, bands at 10 k-points): 13 s on 16 vCPUs (AMD EPYC).", "Together these used 80 vCPU-minutes."]}}